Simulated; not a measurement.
{"step": "tmm* → CH2C(CH)CH2* + H*", "abbreviations": {"tmm": "trimethylenemethane, C4H6"}, "face": "tetragonal MoSi₂(112)", "about": "Part of a network of reactions for the thermal atomic layer deposition of MoSi2 on itself. The slab was cut from the crystal at rev-vdW-DF2's lattice (a = 3.215, c = 7.867 Å), and is 8.3 Å thick, with its lowest 57% of atoms held and Si outermost. In rev-vdW-DF2 it had the lowest surface energy of 19 endings of 9 low-index faces that aren't polar, each in its smallest cell, at chemical potentials midway between those of the film's equilibria with its two neighbouring solids. In rev-vdW-DF2's tests of this slab with Cl, CO and an adatom, a finer k-mesh than the energies' moved an energy of adsorption by up to 0.02 eV (1.8%), a wider cell (where the site was the same) by 0.03 eV (2.3%), and more held layers by 0.09 eV (7.4%), where the percentages are of those energies' mean size. Its outer atoms shift off their symmetric places, in patterns that lie within 0.02 eV a cell of one another. The film is taken to be this form of the crystal, though it may grow in another, or be amorphous.", "method": "Plane-wave PAW DFT in our DFT code. rev-vdW-DF2 made the structures and vibrations, from starts that learned potentials proposed, and r²SCAN+rVV10, optB88-vdW and RPBE are single points on those structures. optB88-vdW is close kin to rev-vdW-DF2, so their agreement shows little, and RPBE has no dispersion, so it binds large fragments too weakly. A star marks what is adsorbed. Each fragment is alone in its cell on a clean face, where a film that grows is crowded and rough. Energies are electronic, with no zero-point energy unless they say so. The slab is Mo24Si60, with its lowest 48 atoms held, in a cell of 1.24 nm² by 25 Å, with a dipole correction. Its k-mesh is 2×2 shifted for structures and 3×3 for energies, which are extrapolated from a Gaussian smearing of 0.2 eV. Each energy had a search for lower electronic states. rev-vdW-DF2's also tested for a magnet, and the other methods have spin only where it found one. Wavenumbers are with the slab held still, so by the reduced mass the stretch of a bond to one of its atoms is too low, by up to about half where that atom is much the lighter. Reactants and products are each at their lowest found, and apart, from runs that aren't among those timed here. Atoms count as bonded within 1.22 times the sum of their covalent radii plus 0.1 Å, and hollows of different stacking aren't told apart.", "search": "The learned potential PET-MAD began 18 scans and 40 guesses with the bonds half made, and refined the lowest, which it also tried at 24 other places. Another learned potential climbed from 32 copies of the lowest tops. DFT tried 2 of the lowest paths, and a lower one may exist. Moves between sites and conformers are taken to be faster than the step. One calculator jumped between all these structures, which is the likely cause of any warning on its trajectory's energy.", "known_errors": ["Against 15 barriers of small molecules on Ru, Rh, Ir and NiAl, derived from measurements (three are those of functionals that match molecular beams, one of them RPBE), the mean absolute error was 0.41 eV (46% of the mean size) in rev-vdW-DF2, 0.50 (55%) in r²SCAN+rVV10, 0.35 (39%) in optB88-vdW and 0.16 (18%) in RPBE. On average rev-vdW-DF2 put the 7 from the gas 0.56 eV (77%) too low, the 5 splittings on the surface 0.29 eV (31%) too low and the 3 recombinations 0.28 eV (22%) too high. In rev-vdW-DF2, 29 differences between them of over 0.2 eV (0.87 on average) were 58% off, and 86% had the right sign. So rev-vdW-DF2 missed our pass mark (0.2 eV and 25%, with differences under 50% off and 85% right in sign). RPBE met it. Trends between faces are barely tested. No measured case had a halogen, a precursor or a large ligand, or was on Mo or a silicide.", "A random 162 steps were searched again on PET-MAD alone, about three times as hard and from another seed. In rev-vdW-DF2 its top was over 0.1 eV lower (about 14% of a typical barrier) in 24, and that much higher in 11. Only 10 of the lower ones were converged saddles that lead to the products, and those were at most 0.5 eV lower.", "As a test of the program alone, VASP made r²SCAN+rVV10 single points on the same structures for 1099 steps of smaller fragments without spin. Its barriers differed from our DFT code's by a mean 0.004 eV (0.6% of their mean size), and by at most 0.03."], "outcome": "The top is a saddle that was converged on DFT's forces, with a negative curvature along its mode. DFT relaxations from its two sides gave the structures before and after it. Those could stop at 0.05 eV/Å, so either may be a shelf and no true minimum.", "top_above_the_reactants_eV": {"rev-vdW-DF2": 1.25, "r²SCAN+rVV10": 1.25, "optB88-vdW": 1.33, "RPBE": 1.44, "range": "0.19 eV, 14% of their mean size (0.08 eV without RPBE)"}, "reaction_energy_eV": {"rev-vdW-DF2": 0.1, "r²SCAN+rVV10": -0.01, "optB88-vdW": 0.15, "RPBE": 0.3, "range": "0.31 eV, 221% of their mean size (0.16 eV without RPBE)", "signs": "too near zero to tell"}, "rates": {"about": "By transition-state theory, at kT/h over the highest in free energy of the top and the two sides, with no tunnelling, diffusion or count of equivalent paths. Where two fragments meet, a constant is per site, and is to be multiplied by both coverages. The adsorbate's atoms vibrate harmonically on a rigid slab, with imaginary modes and those under 50 cm⁻¹ raised to that, which understates the entropy of what is loosely bound.", "°C": [200, 300, 400], "forward": {"rev-vdW-DF2_zero_point_change_to_the_top_eV": -0.16, "rev-vdW-DF2_prefactor_over_the_top_at_300_°C_per_s": "3.9e+12", "log10_rate_constant_per_s": {"rev-vdW-DF2": [1.0, 3.1, 4.5], "r²SCAN+rVV10": [1.0, 3.1, 4.5], "optB88-vdW": [0.1, 2.3, 3.9], "RPBE": [-1.0, 1.4, 3.1], "range": [2.0, 1.7, 1.4], "range_without_RPBE": [0.9, 0.8, 0.6]}}, "backward": {"rev-vdW-DF2_zero_point_change_to_the_top_eV": -0.06, "rev-vdW-DF2_prefactor_over_the_top_at_300_°C_per_s": "2.2e+13", "log10_rate_constant_per_s": {"rev-vdW-DF2": [1.6, 3.7, 5.2], "r²SCAN+rVV10": [0.5, 2.8, 4.4], "optB88-vdW": [1.3, 3.4, 4.9], "RPBE": [1.8, 3.9, 5.3], "range": [1.3, 1.1, 0.9], "range_without_RPBE": [1.1, 0.9, 0.8]}}}, "in_rev-vdW-DF2": {"apart": {"tmm*": "C to 1 Si (×2)", "CH2C(CH)CH2*": "C to 1 Mo and 1 Si; C to 1 Si (×2)", "H*": "H to 1 Si"}, "along_the_path": {"before": {"eV_against_the_top_on_the_structures_mesh": -0.92, "parting_C1–H3_Å": 1.1, "bonded": "C to 1 Si (×2)"}, "top": {"eV_against_the_top_on_the_structures_mesh": 0.0, "parting_C1–H3_Å": 1.67, "bonded": "C to 1 Mo and 1 Si; H to 1 Mo and 1 Si; C to 1 Si"}, "after": {"eV_against_the_top_on_the_structures_mesh": -0.14, "parting_C1–H3_Å": 2.36, "bonded": "C to 1 Mo and 1 Si; H to 1 Mo and 1 Si; C to 1 Si"}}, "at_the_top": {"bonds_to_the_slab_Å": {"C1–Si(s)": [1.87], "C1–Mo(s)": [2.45], "H3–Si(s)": [1.79], "H3–Mo(s)": [1.83], "C5–Si(s)": [1.97]}, "own_bonds_Å": {"C1–C4": 1.5, "C4–C5": 1.51, "C4–C8": 1.35}, "bader_charge_e": -1.67, "bader_charges_e": {"C1": -0.88, "C4": -0.01, "C5": -0.58, "C8": -0.07}, "work_function_eV": {"clean": 4.58, "with_it": 4.33}, "d_band_centre_of_the_bonded_atoms_when_clean_eV": -0.28, "largest_move_of_a_slab_atom_Å": 0.33, "wavenumbers_cm-1": "639i 98 141 184 285 360 413 477 565 634 667 709 728 842 856 947 980 1036 1064 1130 1220 1375 1401 1531 1582 2932 2940 2998 3042 3128", "structure_Å": "C1 0.00 0.00 1.16; H2 -0.84 0.54 1.64; H3 -0.02 1.45 0.35; C4 1.29 0.09 1.92; C5 1.92 1.45 2.00; H6 1.20 2.24 2.29; H7 2.76 1.47 2.72; C8 1.94 -1.01 2.38; H9 2.90 -0.92 2.88; H10 1.51 -2.01 2.27; Mo(s) 0.57 0.58 -1.14; Si(s) -0.63 -1.36 0.05; Si(s) -0.23 2.98 -0.56; Si(s) 2.58 1.88 0.20"}}, "run_times": ["a search for a fragment's poses with the learned potential PET-MAD (94 atoms): 230 s on 16 vCPUs (AMD EPYC).", "a search for a step's saddles with the learned potential PET-MAD (94 atoms): 1,379 s on 16 vCPUs (AMD EPYC).", "rev-vdW-DF2 search for a saddle and its ends in our DFT code, with the learned potential PET-MAD choosing the steps (94 atoms): 530 s on 16 vCPUs (AMD EPYC).", "rev-vdW-DF2 relaxation of a slab in our DFT code (84 atoms): 23 s on 16 vCPUs (AMD EPYC).", "rev-vdW-DF2 single point on a slab in our DFT code, with a search for lower electronic states, 3 runs (84 to 94 atoms): 16 to 193 s each on 16 vCPUs (AMD EPYC).", "r²SCAN+rVV10 single point on a slab in our DFT code, with a search for lower electronic states, 2 runs (84 to 94 atoms): 92 to 131 s each on 16 vCPUs (AMD EPYC).", "optB88-vdW single point on a slab in our DFT code, with a search for lower electronic states, 2 runs (84 to 94 atoms): 29 to 34 s each on 16 vCPUs (AMD EPYC).", "RPBE single point on a slab in our DFT code, with a search for lower electronic states, 2 runs (84 to 94 atoms): 36 to 41 s each on 16 vCPUs (AMD EPYC).", "searches for saddles and their ends with a learned potential, and not DFT (94 atoms): 23 s on one shared H100.", "rev-vdW-DF2 force constants of an adsorbate by finite differences in our DFT code, 2 runs (94 atoms): 409 to 467 s each on 16 vCPUs (AMD EPYC)."]}